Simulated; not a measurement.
{"formula": "Ba2ZrTiS6", "space_group": "R-3m", "property": "Bader charges", "method": {"name": "r²SCAN, with Bader's analysis of the density", "program": "our DFT code", "known_error": "In our tests on over 100 crystals, our DFT code's and VASP's mean charges of an element differed by 0.01 e in the median, and by about 0.3 e at most, in perchlorates, where our DFT code's match a calculation with all the electrons."}, "notes": ["A Bader charge is not an oxidation state: in a salt it's usually smaller, and in an alloy it also counts how the atoms share the space.", "Our own script averages the atoms' charges, and gives any maximum of the density on a bond between two like atoms of a non-metal or metalloid to those atoms."], "caution": "The crystal's structure or ground state is in some doubt; see the notes after the results.", "values": {"mean_charges_e": {"Ba": 1.58, "Zr": 2.16, "Ti": 1.89, "S": -1.2}, "mean_basin_volumes_Å3": {"Ba": 27.4, "Zr": 11.9, "Ti": 8.6, "S": 28.1}}, "structure": {"cell": {"a": 6.932, "c": 35.149}, "sites": [["Ba", "6c", 0, 0, 0.1271], ["Ba", "6c", 0, 0, 0.2918], ["Zr", "6c", 0, 0, 0.4128], ["Ti", "3a", 0, 0, 0], ["Ti", "3b", 0, 0, 0.5], ["S", "18h", 0.1618, 0.8382, 0.0397], ["S", "18h", 0.1646, 0.8354, 0.459]], "relaxed_in": "r²SCAN", "starting_structure": "a calculated one from the Alexandria database"}, "ground_state": {"method": "r²SCAN", "program": "our DFT code", "energy_above_hull_meV_per_atom": 41, "magnetic_order": "none"}, "notes_on_the_results": {"notes": ["The remaining notes are on the crystal's structure and ground state.", "In r²SCAN, a gap as narrow as this crystal's is often half the real one, or less."]}, "run_times": {"this_property": ["Our DFT code, r²SCAN single point with Bader charges (20 atoms, 108 k-points): 33 s on 4 vCPUs (AMD EPYC)."]}}